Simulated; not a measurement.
{"formula": "Ba2LuInSe5", "space_group": "Cmc2_1", "property": "relaxed structure and formation energy", "method": {"name": "r²SCAN+rVV10", "program": "dft"}, "notes": ["A learned potential took the relaxation's first steps, and DFT finished it. No distortion of lower symmetry was looked for, except any that an order of spins or orbitals brings, so the crystal may be unstable against one.", "The hull is built from a list of measured and predicted phases of these elements, in the same method. Most of those were relaxed by a learned potential and then loosely by DFT, which in a few left the potential's cell as it was.", "A label such as Ba1 counts that element's sites, in the structure's order.", "The formation energy is relative to bcc Ba, hcp Lu (ferromagnetic in r²SCAN+rVV10, unlike the real metal; the moments lower that metal by about 25 meV per Lu atom), fcc In and trigonal Se.", "Our list of phases has no other structure of this formula, so none was compared.", "The gap in r²SCAN+rVV10 is typically 20 to 30% too narrow, by our tests."], "structure": {"cell": {"a": 4.232, "b": 18.725, "c": 13.304}, "sites": [["Ba", "4a", 0, 0.1179, 0], ["Ba", "4a", 0, 0.1337, 0.3692], ["Lu", "4a", 0, 0.211, 0.664], ["In", "4a", 0, 0.4477, 0.2447], ["Se", "4a", 0, 0.052, 0.6304], ["Se", "4a", 0, 0.291, 0.0274], ["Se", "4a", 0, 0.3116, 0.31], ["Se", "4a", 0, 0.3547, 0.6816], ["Se", "4a", 0, 0.4949, 0.9159]], "relaxed_in": "r²SCAN+rVV10", "before_relaxation": {"source": "a calculated one from the Open Quantum Materials Database", "space_group": "Cmc2_1", "cell": {"a": 4.269, "b": 18.998, "c": 13.434}, "sites": [["Ba", "4a", 0, 0.1184, 0], ["Ba", "4a", 0, 0.1336, 0.3681], ["Lu", "4a", 0, 0.2113, 0.6628], ["In", "4a", 0, 0.4467, 0.244], ["Se", "4a", 0, 0.0531, 0.6289], ["Se", "4a", 0, 0.2909, 0.0272], ["Se", "4a", 0, 0.3112, 0.3079], ["Se", "4a", 0, 0.3539, 0.6807], ["Se", "4a", 0, 0.4954, 0.9147]]}}, "values": {"formation_energy_eV_per_atom": -1.905, "energy_above_hull_meV_per_atom": 0, "cohesive_energy_eV_per_atom": 4.7, "band_gap_eV": 1.62, "gap_is_direct": true, "least_direct_gap_eV": 1.62, "density_g_per_cm3": 6.04, "volume_Å3_per_atom": 29.29, "magnetic_order": "none", "dimensions_of_bonding": 3, "is_polar": true, "nearest_neighbours_Å": {"In–Se": 2.52, "Lu–Se": 2.7, "Ba–Se": 3.25}, "neighbours": {"Ba1": "8 Se at 3.25 to 3.62 Å", "Ba2": "8 Se at 3.27 to 3.80 Å", "Lu": "6 Se at 2.70 to 3.01 Å [LuSe₆ octahedron, uneven bonds, angles 83 to 99°]", "In": "4 Se (1 at 2.52, 2 at 2.61 and 1 at 2.69 Å) [InSe₄, with angles of 96, 101, 109 and 122°]", "Se1": "2 In at 2.61 Å (109° apart), 1 Lu at 3.01 Å and 2 Ba at 3.62 and 3.80 Å", "Se2": "2 Lu at 2.79 Å (99° apart) and 3 Ba (1 at 3.26 and 2 at 3.30 Å)", "Se3": "1 In at 2.69 Å, 2 Lu at 2.90 Å and 3 Ba (1 at 3.42 and 2 at 3.55 Å)", "Se4": "1 Lu at 2.70 Å and 4 Ba (2 at 3.25 and 2 at 3.28 Å)", "Se5": "1 In at 2.52 Å and 4 Ba (2 at 3.27 and 2 at 3.32 Å)"}, "shortest_distances_of_other_pairs_Å": {"Lu–In": 3.8}, "lowest_mixture_of_other_formulas": [{"formula": "Ba2In2Se5", "space_group": "Pbca", "share_of_atoms": 0.5, "formation_energy_eV_per_atom": -1.519, "structure_is_from": "the Materials Project"}, {"formula": "BaLu2Se4", "space_group": "Pnma", "share_of_atoms": 0.389, "formation_energy_eV_per_atom": -2.249, "structure_is_from": "the Materials Project"}, {"formula": "BaSe", "space_group": "Fm-3m", "share_of_atoms": 0.111, "formation_energy_eV_per_atom": -2.395, "structure_is_from": "the Materials Project"}], "energy_above_that_mixture_meV_per_atom": -5}, "notes_on_the_results": {"notes": ["Through its 8 Se, Ba1 shares faces with 3 Ba, edges with 3 Ba, 3 Lu and 2 In, and corners with 4 Ba, 3 Lu and 2 In. Through its 8 Se, Ba2 shares faces with 3 Ba and 1 Lu, edges with 3 Ba and 2 Lu, and corners with 4 Ba, 2 Lu and 5 In. Through its 6 Se, Lu shares a face with 1 Ba, edges with 5 Ba, 2 Lu and 2 In, and corners with 5 Ba. Through its 4 Se, In shares edges with 2 Ba and 2 Lu, and corners with 7 Ba and 2 In (In–Se–In 109°).", "The relaxed crystal is itself among the listed phases, one from OQMD.", "No moments survive from a start with parallel spins.", "The band gap is direct, at Γ."], "on_the_method": {"known_error": "On compounds with a large volume per atom in our tests, it missed measured formation enthalpies by 0.06 eV per atom and volumes by 1.7% on average. Its competing phases and elements may have used any of our builds. Put on one zero, their energies agreed within 0.13 meV per atom in nine of ten, but about one magnetic run in fifty ended in another state."}}, "run_times": {"relaxation_and_ground_state": ["r²SCAN+rVV10 single point (18 atoms, 20 k-points, spin-polarised): 42 s on 4 vCPUs (AMD EPYC).", "r²SCAN+rVV10 single point (18 atoms, 80 k-points): 17 s on 16 vCPUs (AMD EPYC).", "r²SCAN+rVV10 relaxation (18 atoms, 20 k-points, 8 steps): 26 s on 16 vCPUs (AMD EPYC).", "r²SCAN+rVV10 single point with band energies (18 atoms, 20 k-points, bands at 48 k-points): 21 s on 16 vCPUs (AMD EPYC).", "r²SCAN+rVV10 single point with band energies (18 atoms, 20 k-points, bands at 4 k-points): 22 s on 4 vCPUs (AMD EPYC).", "Together these used 21 vCPU-minutes."]}}